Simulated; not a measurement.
{"property": "capture of carriers at a defect's level", "host": "diamond", "formula": "C", "space_group": "Fd-3m", "defect": "B on a site of C next to B on a site of C", "symbol": "B_C–B_C", "level": "(0/-1)", "series": ["Capture at the levels of B_C–B_C in diamond", "Capture at the (0/-1) level of B_C in diamond, alone and with a neighbouring defect"], "method": "Every value is calculated by DFT, and not measured, in our plane-wave PAW DFT code. Each is under its method's name: the screened hybrid HSE06; DD-r²SCAN, which is r²SCAN with a share of 1/ε∞ = 0.173 of unscreened exact exchange; the middle-range hybrid HISS; or plain r²SCAN, whose gap is too narrow. The cell has 216 sites, on r²SCAN's lattice, with a shifted 2×2×2 k-mesh and smooth cutoffs centred on 390 eV (HSE06, DD-r²SCAN, HISS and r²SCAN). Each charge's start came from a search of many sites, shapes and spins in r²SCAN and HSE06, on an earlier build. HSE06 relaxed those starts. To find two states that a downhill path joins, one charge's structure is then given the other charge and relaxed. Each method relaxed both states at those spins, and followed each along the line through the minima, with closed shells kept unpolarised. Lower electronic states were searched for at both minima's structures, and not at the other points. The points take a looser SCF tolerance than the default, which moved a test's energy by under 0.2 meV. Where the carrier leaves its orbital on the defect, the difference of the two curves is extended as a straight line. Levels have Kumagai and Oba's correction (Phys. Rev. B 89, 195205), and count from that method's own band edges. Cross-sections follow Alkauskas, Yan and Van de Walle (Phys. Rev. B 90, 075202), on each method's anharmonic curves. All take HSE06's electron–phonon coupling with the bands within 26 meV of the edge, uncorrected for the cell's charge, and a point charge's Sommerfeld factor at HSE06's harmonic mean mass. That analysis is by our own code. There is no spin–orbit coupling, dispersion term, vibrational entropy or narrowing of the gap by vibrations.", "lab_check": {"result": "This kind missed most of the marks that were set before it was compared with measurements. Only its levels passed. The figures are HSE06's, mostly for Si, Ge and GaN, and no gate oxide or silicon nitride was checked.", "levels": "Passed in HSE06 and DD-r²SCAN, and missed in the other two. 55 of 57 were found, and missed by 0.13 eV on average (10% of the gap), and by up to 0.67. DD-r²SCAN's missed by 0.13, HISS's by 0.18 and r²SCAN's by 0.28. Differences within a host missed by 0.14 eV, which is 90% of their mean size, though those over 0.2 eV had the right sign in 93% of pairs. The only three in oxides (Ga₂O₃ and ZnO) were all about 0.4 eV too shallow (34 to 71% of their depth). HSE06's gaps of GaN and AlN are 8% too narrow, and the other hybrids' 5 to 16% too wide. Oxides' gaps may be further off.", "relaxation_energies": "Missed. 20 were too large by 0.17 eV on average (53% of the measured mean), as an offset and not a factor, and the other hybrids' were larger still. In GaN about 0.07 eV of that comes from how the measured ones are defined. Changes within a host were good to 28%, and those over 0.1 eV had the right sign in 96% of pairs. Ten phonon energies were 37% too low, largely as they leave out the ions beyond the cell.", "light": "Missed. All 16 energies were too low, by 0.45 eV on average (17%; DD-r²SCAN's missed by 12% and HISS's by 11%) and by up to 1.3 in ZnO, though changes over 0.2 eV within a host all had the right sign. Ten widths in GaN were within 11% on average, but their order was unreliable.", "cross_sections": "Missed badly. 30 of 44 got a value. The 16 that release under three times their relaxation energy were off by a median factor of 10, and by up to 10⁵. The other 14 were off by a median factor of about 6,000, and by up to 10¹⁰ or more, nearly all too low, as were all 7 at attractive centres.", "barriers": "Missed. The cross-sections' own had a value for only 11, which missed by 0.02 eV on average, or as much as their size. Of the 16 classical barriers on the curves, 8 were under 0.1 eV, and the rest were 0.12 to 2.3 eV. So a high barrier or a small cross-section here doesn't show that the real capture is slow."}, "known_error": "A random sample, of 69 levels of 25 defects, was repeated in HSE06 in a cell about twice as large, at one k-point. In gaps over 2 eV the levels moved by 0.3% of the gap on average, the relaxation energies by 1.5% of their mean and the barriers by 5% of theirs. In narrower gaps those were 1.3%, 7% and 27%, the last mostly in a few cases. Cross-sections typically moved under twofold, but at worst by over 10⁵ (in Ge). By the later, fuller set of those repeats, about one in nine distances between the minima, and one in seven Huang–Rhys factors, moved by 10% or more. Searching 26 crossings in all coordinates changed their barriers by about 20% of their mean, and lowered 5 by over 0.1 eV. In a small cell, VASP's HSE06 repeated 172 sums of the two relaxation energies to 0.3% of their mean in the wider gaps, and to 0.5% in the narrower. In one more it ended in another electronic state, and was 55% higher. A barrier that rests on an extended curve is rough. Searching 61 defects again, with three times the random moves, found a lower state at 7 of their 183 stable charges (4%).", "definitions": "Q is the mass-weighted distance along the straight line from the higher charge's minimum (x = 0) to the lower's (x = 1). A charge's relaxation energy is its energy at the other's structure above its own minimum. Its phonon energy is from the cell's curvature along Q about that minimum, and its Huang–Rhys factor counts the phonons in its relaxation. A barrier on the curves is the least classical energy at which the two states meet, with the carrier at its band's edge. Tunnelling or a crossing off the line can make a real activation energy far lower, and a repulsive centre's field adds to it. Marcus's is (released − λ)²/4λ, for the mean relaxation energy λ, where the two are within twofold. A capture is inverted if it releases more than the final charge's relaxation energy. Light's energies are vertical ones, between the level and that band's edge. They're given where they lie in the gap and both charges keep the carrier on the defect, and don't show that it glows. A width is at half height, for a Gaussian. It takes one vibration along the line for all those in the cell, and so is narrower than they would give wherever soft and stiff ones both take part. A cross-section is for direct capture by many phonons alone, into one final structure, and is the coefficient over √(3kT/m), with the density-of-states mass. It leaves out capture through excited or hydrogen-like states, other vibrations, Auger capture and light, so a real one can be far larger. The carrier is taken to be in its band, though many oxides trap holes by themselves. A host's atom between the sites, with an empty site beside it, has sometimes just swung aside by about 1 Å, with its bonds whole. A small v is a vacancy.", "band_gap_eV": {"HSE06": 5.29, "DD-r²SCAN": 5.59, "HISS": 6.02, "r²SCAN": 4.36}, "level_above_valence_band_eV": {"HSE06": 1.36, "DD-r²SCAN": 1.4, "HISS": 1.64, "r²SCAN": 0.88}, "distance_between_the_minima_u½Å": {"HSE06": 0.66, "DD-r²SCAN": 0.64, "HISS": 0.74, "r²SCAN": 0.54}, "longest_move_of_an_atom_Å": {"HSE06": 0.13, "DD-r²SCAN": 0.13, "HISS": 0.15, "r²SCAN": 0.11}, "states": [{"charge": 0, "net_spin_μB": 0, "structure_in_HSE06": "One B lies on a 4-fold site of C, with 3 C at 1.53 Å. One B lies on a 4-fold site of C, with 3 C at 1.53 Å. Those two atoms are 2.04 Å apart.", "relaxation_energy_eV": {"HSE06": 0.52, "DD-r²SCAN": 0.51, "HISS": 0.69, "r²SCAN": 0.34}, "phonon_energy_meV": {"HSE06": 97, "DD-r²SCAN": 98, "HISS": 99, "r²SCAN": 96}, "Huang_Rhys_factor": {"HSE06": 5.4, "DD-r²SCAN": 5.2, "HISS": 7.0, "r²SCAN": 3.5}}, {"charge": -1, "net_spin_μB": 1, "structure_in_HSE06": "One B lies on a 4-fold site of C, with 3 C at 1.56 Å and 1 B at 1.78 Å. One B lies on a 4-fold site of C, with 3 C at 1.56 Å and 1 B at 1.78 Å. Those two atoms are 1.78 Å apart.", "relaxation_energy_eV": {"HSE06": 0.7, "DD-r²SCAN": 0.69, "HISS": 0.88, "r²SCAN": 0.5}, "phonon_energy_meV": {"HSE06": 127, "DD-r²SCAN": 129, "HISS": 128, "r²SCAN": 128}, "Huang_Rhys_factor": {"HSE06": 5.5, "DD-r²SCAN": 5.4, "HISS": 6.9, "r²SCAN": 3.9}}], "electron_capture": {"reaction": "B_C–B_C(0) + e⁻ → B_C–B_C(-1)", "centre": "neutral", "energy_released_eV": {"HSE06": 3.93, "DD-r²SCAN": 4.19, "HISS": 4.38, "r²SCAN": 3.48}, "barrier_on_the_curves_eV": {"HSE06": "over 2.5", "DD-r²SCAN": "over 2.5", "HISS": "over 2.5", "r²SCAN": "over 2.5"}, "Marcus's_barrier_eV": {"HSE06": "over 2.5", "DD-r²SCAN": "over 2.5", "HISS": "over 2.5", "r²SCAN": "over 2.5"}, "emitted_light_eV": {"HSE06": 3.24, "DD-r²SCAN": 3.5, "HISS": 3.5, "r²SCAN": 2.98}, "its_width_at_0_K_eV": {"HSE06": 0.67, "DD-r²SCAN": 0.68, "HISS": 0.73, "r²SCAN": 0.6}, "absorbed_light_that_frees_the_carrier_eV": {"HSE06": 4.46, "DD-r²SCAN": 4.69, "HISS": 5.07, "r²SCAN": 3.82}, "doubts_on_the_cross_section": "In HSE06 the capture releases over three times its relaxation energy, where one vibration gives far too little, and other routes usually take over.", "direct_multiphonon_cross_section_at_300_K_cm²": {"HSE06": "under 1e-24", "DD-r²SCAN": "under 1e-24", "HISS": "under 1e-24", "r²SCAN": "under 1e-24"}, "in_HSE06": {"coupling_eV_per_u½Å": 0.02, "coupling_taken_at": "B_C–B_C(-1)", "Sommerfeld_factor_at_300_K": 1.0}}, "hole_capture": {"reaction": "B_C–B_C(-1) + h⁺ → B_C–B_C(0)", "centre": "attractive", "energy_released_eV": {"HSE06": 1.36, "DD-r²SCAN": 1.4, "HISS": 1.64, "r²SCAN": 0.88}, "barrier_rests_on_an_extended_curve_in": "HSE06, DD-r²SCAN, HISS and r²SCAN", "barrier_on_the_curves_eV": {"DD-r²SCAN": "0.7 to 1.1, by where the extension begins"}, "Marcus's_barrier_eV": {"HSE06": 0.23, "DD-r²SCAN": 0.27, "HISS": 0.23, "r²SCAN": 0.13}, "emitted_light_eV": {"HSE06": 0.84, "DD-r²SCAN": 0.89, "HISS": 0.95, "r²SCAN": 0.54}, "its_width_at_0_K_eV": {"HSE06": 0.5, "DD-r²SCAN": 0.49, "HISS": 0.59, "r²SCAN": 0.39}, "absorbed_light_that_frees_the_carrier_eV": {"HSE06": 2.06, "DD-r²SCAN": 2.09, "HISS": 2.52, "r²SCAN": 1.38}, "doubts_on_the_cross_section": "An attractive centre often captures much faster through its hydrogen-like states.", "direct_multiphonon_cross_section_at_300_K_cm²": {"HSE06": 5.2e-15, "HISS": 5.8e-15, "r²SCAN": 4.1e-14}, "its_range_among_the_hybrids_in_decades": 0.0, "in_HSE06": {"coupling_eV_per_u½Å": 0.25, "coupling_taken_at": "B_C–B_C(0)", "Sommerfeld_factor_at_300_K": 16.0, "coefficient_at_300_K_cm³_per_s": 7.7e-08, "cross_section_cm²": {"150 K": 1e-14, "450 K": 3.9e-15}, "its_activation_energy_near_300_K_eV": -0.02}}, "agreement_between_methods": {"the_level_lies": {"in the gap's lower half": "HSE06, DD-r²SCAN, HISS and r²SCAN"}, "the_lower_barrier_on_the_curves_is": {"the hole's": "HSE06, HISS and r²SCAN"}, "the_electron's_capture_is": {"inverted": "HSE06, DD-r²SCAN, HISS and r²SCAN"}, "the_hole's_capture_is": {"inverted": "HSE06, DD-r²SCAN, HISS and r²SCAN"}, "range_of_λ_among_the_hybrids_as_percent_of_its_mean": 28}, "atoms_in_HSE06": {"orbital_that_takes_the_carrier": "By Löwdin's projections at x = 0.5 and one k-point, which can make like atoms differ, it has 26% on B2 (mostly p) and 26% on B1 (mostly p), and 4% on the half of the atoms that is furthest from the defect.", "bonds_and_near_distances_that_change_most_Å_from_0_to_-1": ["B1–B2 2.044 → 1.775", "C5–C11 1.569 → 1.542", "C10–C4 1.569 → 1.542", "C8–C2 1.569 → 1.542", "C9–C3 1.569 → 1.542", "C1–C7 1.569 → 1.542"], "columns": "atom | place at x = 0, in Å from the defect's middle | move to x = 1, in Å | moments at x = 0 and 1, in μB", "nearest_atoms": ["B1 | 0.59 0.59 0.59 | -0.08 -0.08 -0.08 | 0.00 0.25", "B2 | -0.59 -0.59 -0.59 | 0.08 0.08 0.08 | 0.00 0.25", "C1 | 1.35 1.35 -0.50 | 0.01 0.01 0.02 | 0.00 0.04", "C2 | 0.50 -1.35 -1.35 | -0.02 -0.01 -0.01 | 0.00 0.04", "C3 | 1.35 -0.50 1.35 | 0.01 0.02 0.01 | 0.00 0.04", "C4 | -1.35 -1.35 0.50 | -0.01 -0.01 -0.02 | 0.00 0.04", "C5 | -0.50 1.35 1.35 | 0.02 0.01 0.01 | 0.00 0.04", "C6 | -1.35 0.50 -1.35 | -0.01 -0.02 -0.01 | 0.00 0.04", "C7 | 2.24 2.24 0.45 | 0.00 0.00 -0.01 | 0.00 0.03", "C8 | -0.45 -2.24 -2.24 | 0.01 0.00 0.00 | 0.00 0.03", "C9 | 2.24 0.45 2.24 | 0.00 -0.01 0.00 | 0.00 0.03", "C10 | -2.24 -2.24 -0.45 | 0.00 0.00 0.01 | 0.00 0.03", "C11 | 0.45 2.24 2.24 | -0.01 0.00 0.00 | 0.00 0.03"]}, "curves_in_HSE06": {"columns": "x | Q in u½Å | the cell's energy in eV above its own minimum, of B_C–B_C(0) | of B_C–B_C(-1). Brackets mark a point that the curve leaves out, as one charge's electrons are changing their state there or before it, and a dash one that wasn't obtained.", "points": ["-2.40 | -1.58 | 2.596 | 5.687", "-1.74 | -1.15 | 1.395 | 4.038", "-1.13 | -0.74 | 0.592 | 2.644", "-0.53 | -0.35 | 0.134 | 1.498", "0.00 | 0.00 | 0.000 | 0.699", "0.25 | 0.16 | 0.031 | 0.411", "0.50 | 0.33 | 0.126 | 0.191", "0.75 | 0.49 | 0.288 | 0.050", "1.00 | 0.66 | 0.523 | 0.000", "1.42 | 0.94 | 1.105 | 0.165", "1.79 | 1.18 | (1.847) | 0.632", "2.15 | 1.41 | (2.773) | 1.437", "2.48 | 1.64 | (3.600) | 2.647"]}, "host_crystal": {"primitive_cell_Å": ["0.0000 1.7799 -1.7799", "-1.7799 -1.7799 0.0000", "0.0000 1.7799 1.7799"], "supercell_matrix": [[-3, 0, 3], [-3, 0, -3], [-3, -6, -3]], "nearest_image_Å": 10.7, "means_over_directions_in_r²SCAN": {"optical_permittivity": 5.78, "static_permittivity": 5.78}, "masses_of_one_band_and_valley_in_HSE06": {"electron": {"density_of_states": 0.48, "harmonic_mean": 0.37}, "hole": {"density_of_states": 0.61, "harmonic_mean": 0.33}}}, "run_times": ["HSE06 relaxation and search for lower electronic states in our DFT code, 3 runs (216 atoms): 22 to 26 s each on one H100.", "HSE06 in our DFT code: both charges' relaxations, the points of both curves, and the searches for lower electronic states (216 atoms): 190 s on one H100.", "HSE06 relaxation of the perfect supercell, and band edges in the primitive cell, in our DFT code (216 atoms): 9 s on one H200.", "HSE06 electron–phonon couplings with the band edges in our DFT code (216 atoms): 92 s on one H100.", "DD-r²SCAN in our DFT code: both charges' relaxations, the points of both curves, and the searches for lower electronic states (216 atoms): 321 s on one H100.", "DD-r²SCAN relaxation of the perfect supercell, and band edges in the primitive cell, in our DFT code (216 atoms): 15 s on one H200.", "HISS in our DFT code: both charges' relaxations, the points of both curves, and the searches for lower electronic states (216 atoms): 209 s on one H100.", "HISS relaxation of the perfect supercell, and band edges in the primitive cell, in our DFT code (216 atoms): 27 s on one H200.", "r²SCAN in our DFT code: both charges' relaxations, the points of both curves, and the searches for lower electronic states (216 atoms): 1,081 s on 32 vCPUs (AMD EPYC 9755).", "r²SCAN relaxation of the perfect supercell, and band edges in the primitive cell, in our DFT code (216 atoms): 27 s on 32 vCPUs (Intel Xeon)."]}